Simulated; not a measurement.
{"formula": "SrEuH2Br2", "space_group": "P4mm", "property": "orbital make-up of the electronic states", "method": {"name": "r²SCAN, with Löwdin's projections of the states", "program": "our DFT code", "known_error": "In our tests on 61 crystals, our DFT code and VASP agreed within 0.05 eV on a centre and 1 point on a share nine times in ten, but another choice of orbitals often changes a share by 10 to 60% of itself, and typically moves a centre by 0.1 eV, or by 0.3 for an early metal's d and 0.7 for a metal's p."}, "notes": ["Our DFT code projects the states on free atoms' orbitals, made orthogonal by Löwdin's method, and our own script averages over energy, so counts and shares are approximate.", "A shell's centre is the mean energy of the middle 80% of its filled states, over all its element's atoms, and its marks are the means around their 10% and 90% points. Its count includes its share of the bonds, so a formally empty shell has one too.", "Energies are from the valence-band top, and states are counted down to −12 eV, or −17 for Eu 5d and Br 4p. A shell may have gaps between its marks, so its centre is a mean and needn't be a level. Weight in a distant band can pull a mark far out, and the centre too.", "The shares of the highest filled and the lowest empty state are means over any states that are degenerate with them. Those within 0.3 eV can differ, since a flatter band nearby can outweigh that state.", "The rest of the states lies in shells that aren't named, such as most elements' outer s, or in no orbital, as between the atoms. Most metals' empty p shells aren't projected on, so their neighbours' counts and shares take in part of that weight.", "The empty d shell of Sr is projected on for the shares, and not for the counts.", "The d shells of Sr and Eu are wide enough to take in part of the neighbours' states, so their weight in the filled states can be too high.", "These states are calculated without spin–orbit coupling, which would split Br 4p and Eu 4f.", "The remaining notes are on the crystal's structure and ground state.", "r²SCAN can make the volume of a compound of divalent Eu 5% too small.", "r²SCAN puts europium's filled 4f states too high, so the real gap may be much wider than r²SCAN's.", "r²SCAN can choose the wrong magnetic order, or give one to a crystal that really has none."], "caution": "The crystal's structure or ground state is in some doubt; see the notes after the results.", "structure": {"cell": {"a": 4.18, "c": 7.31}, "sites": [["Sr", "1a", 0, 0, 0], ["Eu", "1b", 0.5, 0.5, 0.3721], ["H", "2c", 0.5, 0, 0.1894], ["Br", "1a", 0, 0, 0.5305], ["Br", "1b", 0.5, 0.5, 0.8368]], "relaxed_in": "r²SCAN", "starting_structure": "a calculated one from the Open Quantum Materials Database"}, "values": {"filled_shells": {"Eu 5d": {"electrons_per_atom": 1.2, "centre_eV": -4.54, "lower_mark_eV": -6.7, "upper_mark_eV": -3.3}, "Eu 4f": {"electrons_per_atom": 7.0, "centre_eV": -0.09, "lower_mark_eV": -0.2, "upper_mark_eV": 0.0}, "H 1s": {"electrons_per_atom": 1.4, "centre_eV": -3.91, "lower_mark_eV": -5.6, "upper_mark_eV": -3.5}, "Br 4p": {"electrons_per_atom": 5.5, "centre_eV": -5.13, "lower_mark_eV": -6.2, "upper_mark_eV": -4.0}}, "shares_within_0.3_eV_of_the_valence_band_top_percent": {"Eu 4f": 99, "Eu 5d": 1}, "shares_within_0.3_eV_of_the_conduction_band_bottom_percent": {"Sr 4d": 47, "Eu 5d": 41, "Eu 4f": 4, "Br 4p": 1, "H 1s": 1, "the rest": 6}, "shares_of_the_highest_filled_state_percent": {"Eu 4f": 96, "Br 4p": 2, "Sr 4d": 1, "H 1s": 1}, "shares_of_the_lowest_empty_state_percent": {"Sr 4d": 50, "Eu 5d": 39, "Eu 4f": 6, "H 1s": 1, "the rest": 5}, "other_spins_edge_below_the_valence_band_top_eV": 3.01, "other_spins_edge_above_the_conduction_band_bottom_eV": 0.2, "top_and_bottom_have_opposite_spins": false}, "ground_state": {"method": "r²SCAN", "program": "our DFT code", "energy_above_hull_meV_per_atom": 2, "magnetic_order": "ferromagnetic", "kind_of_order_is_decided_in_this_method": false}, "notes_on_the_results": {"notes": ["The remaining notes are on the crystal's structure and ground state.", "The magnetic order is undecided, since the lowest states are too close to rank with confidence.", "The gap depends on the order: in r²SCAN and on the same k-points, another state, with opposed spins and no net moment, has a gap that is 0.08 eV wider."]}, "run_times": {"this_property": ["Our DFT code, r²SCAN single point with density of states, 2 runs (6 atoms, 196 k-points, 1,352-point k-mesh for the density of states, spin-polarised): 19 to 23 s each on 16 vCPUs (Intel Xeon).", "Of these, the runs added for the analysis of the shells (methods run: r²SCAN) used 5.1 vCPU-minutes.", "Of these, the runs added for the analysis of the band edges (methods run: r²SCAN) used 6.1 vCPU-minutes.", "A calculation may also rest on runs that weren't added for it."]}}